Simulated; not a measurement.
{"formula": "CrSb", "space_group": "P6_3/mmc", "property": "phonon-limited electrical resistivity", "method": {"name": "Harmonic phonons and their coupling to each spin's electrons by linear response in PBEsol, without spin–orbit coupling, and then the Boltzmann equation with the spins held in the ground state's order, whose result our own script scales to the converged plasma energies", "program": "dft", "known_error": "It leaves out magnons and disorder of the spins, and in our tests it gave 0.24 to 0.79 times the measured resistivities of seven magnets that are ordered at 300 K, and Fe's current a polarisation of 21%, against 77% measured in a film (arXiv:2412.20531)."}, "notes": ["The mesh of phonons stands for a supercell 12 Å wide.", "The resistivity that is given without an axis is the inverse of the conductivity's mean over directions, any mean free path is a mean too, and each plasma energy a root mean square.", "Magnons and disorder of the spins are left out. They add to the resistivity and mix the two spins' currents, the more so the nearer the ordering temperature is, which isn't calculated here.", "A magnet's phonons are interpolated plainly, with no correction from the mesh for the Fermi surface, which can put λ a fifth or more off.", "These numbers are for spins that are held in order, which can itself make directions differ. If the real crystal orders only below 300 K, or not at all, then at 300 K its current isn't polarised, and any disordered moments may scatter more than the phonons do.", "It's in PBEsol since we don't run r²SCAN's linear response on magnets.", "The remaining notes are on the crystal's structure and ground state.", "r²SCAN can give a metal moments that are too large, or that the real one lacks, and can choose the wrong order.", "r²SCAN's large moments on Cr made several metals' volumes over 5% too large in our tests."], "caution": "Some of these results are doubtful; see the notes after them.", "values": {"resistivity_300K_microohm_cm": 35, "resistivity_by_axis_300K_microohm_cm": {"a": 32, "c": 45}, "current_weighted_mean_free_path_300K_nm": 12, "size_of_the_currents_spin_polarisation_percent": 0, "carriers_by_spin": {"each": {"plasma_energy_eV": 1.7, "states_at_fermi_level_per_eV_per_atom": 0.17, "electron_phonon_coupling_lambda": 0.19, "transport_electron_phonon_coupling": 0.22}}}, "measured": ["The measured Néel temperature is 703 K (quoted by Zeng et al., arXiv:2405.12679, 2024).", "The measured resistivity is 52.7 μΩ cm, in the basal plane, at 300 K, by a four-point measurement, on a single crystal (Naduvile Thadathil et al., arXiv:2603.25820, 2026).", "A measured resistivity includes scattering by defects, and in a magnet by spins.", "Measured: resistivity 57 μΩ cm (300 K).", "Measured: resistivity 52.7 μΩ cm (single crystal, in the basal plane, 300 K, AC four-point)."], "structure": {"cell": {"a": 4.171, "c": 5.541}, "sites": [["Cr", "2a", 0, 0, 0], ["Sb", "2c", "1/3", "2/3", 0.25]], "relaxed_in": "r²SCAN", "starting_structure": "a measured one from the Crystallography Open Database"}, "ground_state": {"method": "r²SCAN", "program": "dft", "energy_above_hull_meV_per_atom": 0, "magnetic_order": "antiferromagnetic"}, "notes_on_the_results": {"notes": ["The values aren't for the structure given, but for the one to which it relaxes again in PBEsol, where its volume is 8.1% smaller and its cell's proportions change by 5%. The moments within its atoms' spheres are 23% below the ground state's.", "The two spins conduct alike along every direction, so the current isn't polarised.", "Any mean free path isn't scaled to the converged plasma energies, and its convergence wasn't checked. With an eighth of the points on the mesh for the Fermi surface, the resistivity differs by up to 7%. For a spin that carries much of the current, the density of states on the mesh for the Fermi surface is 7% above the converged one, so λ is probably about as much too high. The phonons' own mesh wasn't refined. The phonons were calculated directly at none of the wavevectors that would double the primitive cell, so an instability there could be missed.", "In PBEsol the crystal relaxed again to a volume 8% smaller than the ground state's. So a difference from a value for the structure given may be partly the structure's.", "The remaining notes are on the crystal's structure and ground state.", "Its volume ends 5% larger than in the measured structure from which it began, which is beyond the usual error."]}, "run_times": {"this_property": ["PBEsol single point (4 atoms, 144 k-points, spin-polarised): 4 s on 4 vCPUs (Intel Xeon).", "PBEsol relaxation, 2 runs (4 atoms, 567 k-points, spin-polarised): 9 s (6 steps) and 9 s (2 steps) on 4 vCPUs (Intel Xeon).", "PBEsol relaxation (4 atoms, 3,328 k-points, spin-polarised, 4 steps): 9 s on 16 vCPUs (AMD EPYC).", "PBEsol DFPT electron–phonon coupling with its ground state and Boltzmann resistivity (4 atoms, 9×9×9 k-mesh, 3×3×3 q-mesh, 20×20×20 fine k- and q-mesh, spin-polarised): 12 min on 60 vCPUs (Intel Xeon).", "Together these used 12 vCPU-hours."]}}